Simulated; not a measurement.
{"formula": "K2Na3Pb", "space_group": "R-3m", "property": "orbital make-up of the electronic states", "method": {"name": "r²SCAN, with Löwdin's projections of the states", "program": "our DFT code", "known_error": "In our tests on 61 crystals, our DFT code and VASP agreed within 0.05 eV on a centre and 1 point on a share nine times in ten, but another choice of orbitals often changes a share by 10 to 60% of itself, and typically moves a centre by 0.1 eV, or by 0.3 for an early metal's d and 0.7 for a metal's p."}, "notes": ["Our DFT code projects the states on free atoms' orbitals, made orthogonal by Löwdin's method, and our own script averages over energy, so counts and shares are approximate.", "A shell's centre is the mean energy of the middle 80% of its filled states, over all its element's atoms, and its marks are the means around their 10% and 90% points. Its count includes its share of the bonds, so a formally empty shell has one too.", "Energies are from the Fermi level, and states are counted down to −17 eV. A shell may have gaps between its marks, so its centre is a mean and needn't be a level. Weight in a distant band can pull a mark far out, and the centre too.", "Densities of states are of both spins, and are converged to about 5%, except beside narrow peaks and in dips. Those at the Fermi level are averaged over about 0.1 eV, so beside a steep edge they take in its tail.", "The empty d shell of K isn't projected on, though those of Ca, Sr and Ba are. So the other atoms' figures take in part of that weight, and can read up to about a fifth higher than they would beside one of those three.", "These states are calculated without spin–orbit coupling, which would split Pb 6p."], "caution": "Some of these results are doubtful; see the notes after them.", "values": {"filled_shells": {"K 3p": {"electrons_per_atom": 6.0, "centre_eV": -15.92, "lower_mark_eV": -16.0, "upper_mark_eV": -15.9}, "Pb 6s": {"electrons_per_atom": 1.9, "centre_eV": -8.12, "lower_mark_eV": -8.2, "upper_mark_eV": -6.1}, "Pb 6p": {"electrons_per_atom": 3.6, "centre_eV": -1.14, "lower_mark_eV": -2.2, "upper_mark_eV": -0.5}}, "states_at_the_fermi_level_per_eV_per_atom": 0.39, "mean_states_per_eV_per_atom_in_ranges_from_the_fermi_level": {"−1.5 to 0 eV": 0.5, "−0.3 to 0 eV": 0.43, "0 to 0.3 eV": 0.34, "0 to 1.5 eV": 0.56}, "shares_at_the_fermi_level_percent": {"Pb 6p": 30, "Pb 6s": 5, "the rest": 65}, "states_at_the_fermi_level_per_eV_per_atom_of_its_element": {"Pb 6s": 0.13, "Pb 6p": 0.7}}, "structure": {"cell": {"a": 7.066, "c": 16.588}, "sites": [["K", "6c", 0, 0, 0.3686], ["Na", "9d", 0.5, 0, 0.5], ["Pb", "3a", 0, 0, 0]], "relaxed_in": "r²SCAN", "starting_structure": "a calculated one from the Alexandria database"}, "ground_state": {"method": "r²SCAN", "program": "our DFT code", "energy_above_hull_meV_per_atom": 33, "magnetic_order": "none"}, "notes_on_the_results": {"notes": ["Within 1.5 eV of the Fermi level the density of states, per eV and atom and averaged over about 0.1 eV, is highest (0.91) at +0.80 eV. Within 1.5 eV of the Fermi level it is lowest (0.13) at −0.45 eV.", "The rest of the states lies in shells that aren't named, such as most elements' outer s, or in no orbital, as between the atoms. At the Fermi level it is so large that the named shells are a poor description. Most metals' empty p shells aren't projected on, so their neighbours' counts and shares take in part of that weight.", "The remaining notes are on the crystal's structure and ground state.", "Spin–orbit coupling takes the ground state's density of states at the Fermi level from 0.39 to 0.48 per eV per atom."]}, "run_times": {"this_property": ["Our DFT code, r²SCAN single point with density of states, 2 runs (6 atoms, 12×12×12 k-mesh for the density of states, spin-polarised): 41 s (6×6×6 k-mesh) and 3.5 min (10×10×10 k-mesh) on 16 vCPUs (Intel Xeon)."]}}